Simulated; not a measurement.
{"material": "amorphous Hf₀.₆Zn₀.₄O₀.₉₇N₀.₄₂ on Si", "family": "amorphous insulators on silicon, germanium and other cubic channels", "design": {"channel": "Si", "host": "Hf", "guest": "Zn", "share": 0.4, "nitrogen": 0.3}, "what": "one cell of amorphous Hf₀.₆Zn₀.₄O₀.₉₇N₀.₄₂", "formula": "Hf29Zn19N20O47", "method": "Quenched from the melt with the learned potential PET-MAD, which also gave the vibrations, and relaxed with its cell in r²SCAN (our DFT code). The gap with vibrations is from one snapshot, so its difference from the gap at rest is noisy. A gap is at Γ. It passes over one filled level for every 20 anions, and up to as many empty ones that are spread over fewer than ten atoms. The optical permittivity is from r²SCAN in VASP.", "check_against_measurements": {"summary": "This method failed its check, against internal photoemission from one group on 12 channels and photoemission from seven groups on silicon. Between channels, a change in the insulator's conduction edge over the channel's valence edge was 0.68 eV off (root mean square), where 0.5 was allowed and predicting no change gives 0.70. A change of insulator was 0.69 eV off for electrons, against 0.64, and 0.87 for holes, against 0.92. Without silica, both were about twice as far off as predicting no change. Against internal photoemission, the conduction edges of insulators other than silica lay 0.5 eV too low on silicon, on average, and 0.5 eV too high on germanium. Barriers for holes were 0.7 eV too high on average, and Al₂O₃'s and HfO₂'s on silicon 0.9 to 2.3 eV too high. Nine of the alloy channels weren't compared, SiGe among them. The channel's gap, which the barrier for electrons subtracts, is unchecked, as are the density, the permittivity and the bonds.", "properties": {}}, "caveats": ["By our own rule, a cell is partly crystallised if its cations' strongest Bragg peak is over half a perfect crystal's. Glassy ones have 0.15 to 0.4 of it, and some lie between.", "The hybrid's gaps of these glasses can miss those of real films by about 2 eV either way. Silica's is 9.9 eV against a measured 8.9 (Afanas'ev and Stesmans, 2000)."], "quench_ps": 14.4, "partly_crystallised": false, "density_g_cm3": 8.295, "optical_permittivity_zz": 4.903, "gap_ev": {"r2scan": 2.72, "hse06": 3.58, "dielectric_dependent_pbe0": 3.947, "dielectric_dependent_pbe0_with_vibrations": 3.586}, "cations": {"Hf": {"anions_around": 5.931, "median_bond_angstrom": 2.113}, "Zn": {"anions_around": 3.632, "median_bond_angstrom": 1.976}}, "largest_force_left_ev_angstrom": 0.059, "structure_from_learned_potential": {"lattice_angstrom": [[11.447, 0.0, 0.0], [0.0, 11.447, 0.0], [0.0, 0.0, 11.447]], "sites_fractional": [["Zn", 0.1114, 0.2966, 0.1726], ["Hf", 0.6575, 0.8962, 0.463], ["Hf", 0.1428, 0.1994, 0.8592], ["Hf", 0.7602, 0.6474, 0.3578], ["Hf", 0.0033, 0.997, 0.0802], ["O", 0.992, 0.4764, 0.4093], ["O", 0.2852, 0.3021, 0.2343], ["N", 0.5971, 0.7097, 0.4571], ["Hf", 0.8852, 0.6649, 0.0857], ["Zn", 0.1986, 0.8334, 0.3206], ["O", 0.1062, 0.1777, 0.6796], ["N", 0.6696, 0.1464, 0.0585], ["Hf", 0.3307, 0.2505, 0.4006], ["O", 0.4624, 0.8045, 0.7721], ["O", 0.0555, 0.9362, 0.6305], ["O", 0.9906, 0.2946, 0.8522], ["O", 0.8054, 0.5958, 0.5193], ["O", 0.5529, 0.3917, 0.1543], ["O", 0.3943, 0.0773, 0.1332], ["Hf", 0.8195, 0.178, 0.1593], ["O", 0.8169, 0.3322, 0.0673], ["Hf", 0.6491, 0.4701, 0.788], ["Hf", 0.0735, 0.6, 0.3209], ["Hf", 0.1532, 0.0711, 0.5505], ["Zn", 0.8497, 0.8777, 0.9101], ["O", 0.1431, 0.2205, 0.4165], ["Zn", 0.8202, 0.4299, 0.5288], ["N", 0.0891, 0.7584, 0.4301], ["O", 0.4745, 0.2494, 0.971], ["Hf", 0.4293, 0.0208, 0.2959], ["O", 0.1833, 0.7984, 0.7941], ["Zn", 0.6301, 0.1778, 0.5388], ["Hf", 0.0902, 0.3726, 0.5037], ["O", 0.4907, 0.3831, 0.7648], ["O", 0.2285, 0.6597, 0.2409], ["N", 0.9228, 0.3019, 0.5431], ["N", 0.9212, 0.6493, 0.2494], ["Zn", 0.5126, 0.4574, 0.5291], ["N", 0.8531, 0.0861, 0.7277], ["Zn", 0.8545, 0.1803, 0.4419], ["O", 0.2016, 0.6648, 0.0154], ["Hf", 0.6347, 0.3216, 0.0145], ["N", 0.4522, 0.6246, 0.2251], ["Hf", 0.4595, 0.2046, 0.7874], ["Hf", 0.7956, 0.6859, 0.6839], ["N", 0.1398, 0.4876, 0.6388], ["O", 0.1307, 0.054, 0.9597], ["O", 0.4415, 0.4075, 0.3735], ["N", 0.9911, 0.0326, 0.4457], ["Hf", 0.5216, 0.0577, 0.0041], ["Hf", 0.7049, 0.8852, 0.1804], ["O", 0.2868, 0.3191, 0.554], ["O", 0.6447, 0.3568, 0.5022], ["O", 0.793, 0.8297, 0.3479], ["O", 0.292, 0.2618, 0.79], ["O", 0.2966, 0.7508, 0.5761], ["Hf", 0.3032, 0.4251, 0.6987], ["Zn", 0.2523, 0.9997, 0.08], ["O", 0.4873, 0.1685, 0.6201], ["O", 0.3802, 0.0606, 0.8775], ["N", 0.7163, 0.7079, 0.1417], ["O", 0.3531, 0.8578, 0.2509], ["O", 0.1225, 0.4678, 0.1826], ["N", 0.7208, 0.3025, 0.843], ["N", 0.3105, 0.0642, 0.4287], ["Zn", 0.4957, 0.7465, 0.3281], ["Zn", 0.3909, 0.5702, 0.9161], ["O", 0.1305, 0.9496, 0.1984], ["Hf", 0.4836, 0.7187, 0.6082], ["Hf", 0.3248, 0.4973, 0.2557], ["Hf", 0.3426, 0.731, 0.1108], ["N", 0.8343, 0.5116, 0.7603], ["O", 0.6827, 0.5051, 0.2951], ["O", 0.7582, 0.2451, 0.3055], ["O", 0.5912, 0.0795, 0.8352], ["O", 0.1805, 0.3071, 0.9994], ["O", 0.7464, 0.7817, 0.8321], ["Hf", 0.5902, 0.5811, 0.1146], ["Zn", 0.9594, 0.8625, 0.384], ["Hf", 0.869, 0.4069, 0.9095], ["Zn", 0.5858, 0.7733, 0.9], ["O", 0.3204, 0.8704, 0.9952], ["N", 0.4839, 0.6741, 0.9963], ["O", 0.2156, 0.4917, 0.3991], ["Zn", 0.4083, 0.0249, 0.566], ["O", 0.9758, 0.5317, 0.9893], ["N", 0.4069, 0.5486, 0.6116], ["N", 0.6682, 0.4986, 0.9597], ["O", 0.7867, 0.8391, 0.589], ["O", 0.6081, 0.9074, 0.0283], ["O", 0.8443, 0.9945, 0.1834], ["N", 0.0031, 0.1702, 0.1636], ["Hf", 0.3263, 0.9006, 0.8137], ["Hf", 0.122, 0.7803, 0.6201], ["Hf", 0.1597, 0.4942, 0.0103], ["Zn", 0.0484, 0.1071, 0.3107], ["N", 0.7364, 0.06, 0.4945], ["O", 0.2611, 0.4981, 0.8553], ["O", 0.2748, 0.9931, 0.6677], ["O", 0.3308, 0.4773, 0.0763], ["N", 0.5792, 0.9245, 0.298], ["N", 0.9653, 0.8158, 0.0212], ["O", 0.9766, 0.7036, 0.6874], ["Hf", 0.8781, 0.9883, 0.5912], ["Hf", 0.7551, 0.1289, 0.8625], ["O", 0.8737, 0.0432, 0.9632], ["O", 0.4987, 0.1882, 0.341], ["Hf", 0.6067, 0.3445, 0.319], ["Zn", 0.3488, 0.3, 0.0713], ["Zn", 0.2615, 0.5885, 0.5291], ["Zn", 0.1014, 0.7736, 0.9334], ["Zn", 0.9334, 0.2282, 0.6903], ["Zn", 0.9955, 0.5291, 0.7027], ["O", 0.6217, 0.6288, 0.7014], ["O", 0.5127, 0.8993, 0.5612]]}, "structure_after_r2scan": {"lattice_angstrom": [[11.294, -0.209, 0.127], [-0.209, 11.345, -0.11], [0.127, -0.11, 11.647]], "sites_fractional": [["Zn", 0.1073, 0.2971, 0.1704], ["Hf", 0.6534, 0.8976, 0.468], ["Hf", 0.1544, 0.1967, 0.8581], ["Hf", 0.77, 0.6492, 0.3524], ["Hf", 0.0036, 0.9907, 0.0763], ["O", 0.9855, 0.4754, 0.4072], ["O", 0.2821, 0.3045, 0.2375], ["N", 0.5899, 0.6957, 0.4645], ["Hf", 0.8733, 0.6538, 0.081], ["Zn", 0.1949, 0.8302, 0.3109], ["O", 0.1123, 0.175, 0.6823], ["N", 0.6489, 0.1398, 0.0855], ["Hf", 0.3321, 0.2565, 0.3993], ["O", 0.4599, 0.8055, 0.7768], ["O", 0.0443, 0.9396, 0.6258], ["O", 0.0053, 0.3027, 0.8476], ["O", 0.8063, 0.6008, 0.5144], ["O", 0.5517, 0.3921, 0.1546], ["O", 0.3842, 0.0869, 0.1363], ["Hf", 0.817, 0.1649, 0.1568], ["O", 0.8246, 0.2806, 0.0205], ["Hf", 0.6521, 0.4871, 0.814], ["Hf", 0.0714, 0.598, 0.3168], ["Hf", 0.1525, 0.0736, 0.5479], ["Zn", 0.8421, 0.8759, 0.9142], ["O", 0.1432, 0.2207, 0.417], ["Zn", 0.8223, 0.4317, 0.5202], ["N", 0.0884, 0.7609, 0.4292], ["O", 0.4734, 0.2449, 0.9791], ["Hf", 0.4257, 0.022, 0.2941], ["O", 0.1758, 0.8032, 0.7968], ["Zn", 0.6347, 0.1937, 0.5433], ["Hf", 0.0892, 0.3758, 0.4989], ["O", 0.4802, 0.4154, 0.7985], ["O", 0.2298, 0.6597, 0.2359], ["N", 0.9222, 0.3029, 0.5451], ["N", 0.921, 0.6405, 0.2401], ["Zn", 0.5351, 0.5134, 0.4942], ["N", 0.8505, 0.1007, 0.7324], ["Zn", 0.8536, 0.1828, 0.438], ["O", 0.2041, 0.6691, 0.0137], ["Hf", 0.6355, 0.3116, 0.025], ["N", 0.4522, 0.6318, 0.2215], ["Hf", 0.4822, 0.2201, 0.7992], ["Hf", 0.7951, 0.6884, 0.6759], ["N", 0.1404, 0.486, 0.6354], ["O", 0.1336, 0.0466, 0.9571], ["O", 0.4438, 0.4161, 0.3688], ["N", 0.988, 0.0379, 0.4477], ["Hf", 0.5077, 0.0455, 0.0035], ["Hf", 0.6947, 0.8847, 0.1831], ["O", 0.2866, 0.3171, 0.5525], ["O", 0.6485, 0.3667, 0.4908], ["O", 0.7907, 0.8317, 0.354], ["O", 0.3047, 0.2637, 0.7884], ["O", 0.2964, 0.7468, 0.5817], ["Hf", 0.304, 0.4234, 0.6955], ["Zn", 0.2509, 0.9857, 0.0855], ["O", 0.4948, 0.1747, 0.6336], ["O", 0.3796, 0.0685, 0.866], ["N", 0.7142, 0.7097, 0.1545], ["O", 0.3441, 0.8678, 0.2288], ["O", 0.1223, 0.4668, 0.1815], ["N", 0.6791, 0.3035, 0.8392], ["N", 0.3126, 0.0646, 0.4304], ["Zn", 0.5005, 0.7426, 0.3339], ["Zn", 0.4056, 0.5338, 0.911], ["O", 0.1202, 0.9383, 0.1924], ["Hf", 0.4783, 0.7169, 0.6181], ["Hf", 0.3228, 0.4982, 0.2524], ["Hf", 0.3501, 0.7283, 0.1007], ["N", 0.8328, 0.5098, 0.7607], ["O", 0.6813, 0.5086, 0.2915], ["O", 0.7663, 0.2502, 0.2988], ["O", 0.5982, 0.0726, 0.8493], ["O", 0.1849, 0.301, 0.0009], ["O", 0.7442, 0.7786, 0.828], ["Hf", 0.5915, 0.5773, 0.118], ["Zn", 0.9619, 0.8681, 0.3926], ["Hf", 0.8765, 0.4131, 0.9062], ["Zn", 0.5822, 0.7728, 0.8975], ["O", 0.3493, 0.8797, 0.9911], ["N", 0.4942, 0.6552, 0.9887], ["O", 0.2134, 0.4932, 0.3959], ["Zn", 0.4106, 0.0321, 0.5689], ["O", 0.9835, 0.5288, 0.9875], ["N", 0.409, 0.5433, 0.6075], ["N", 0.7172, 0.4983, 0.9871], ["O", 0.7812, 0.8452, 0.5935], ["O", 0.602, 0.9006, 0.0353], ["O", 0.8412, 0.9888, 0.1843], ["N", 0.005, 0.1629, 0.1634], ["Hf", 0.3246, 0.9053, 0.8098], ["Hf", 0.125, 0.79, 0.6201], ["Hf", 0.166, 0.4917, 0.007], ["Zn", 0.0428, 0.1105, 0.311], ["N", 0.7314, 0.0648, 0.4976], ["O", 0.2492, 0.4971, 0.8516], ["O", 0.2672, 0.9785, 0.6582], ["O", 0.3339, 0.4762, 0.0748], ["N", 0.5697, 0.9174, 0.3086], ["N", 0.9549, 0.8078, 0.0176], ["O", 0.9777, 0.7035, 0.6812], ["Hf", 0.8716, 0.0, 0.5957], ["Hf", 0.7608, 0.1384, 0.8709], ["O", 0.8663, 0.0398, 0.9691], ["O", 0.4988, 0.1913, 0.339], ["Hf", 0.6095, 0.3426, 0.3183], ["Zn", 0.3451, 0.2835, 0.081], ["Zn", 0.2608, 0.5844, 0.532], ["Zn", 0.093, 0.7625, 0.9319], ["Zn", 0.9454, 0.24, 0.6926], ["Zn", 0.9959, 0.5303, 0.7], ["O", 0.6215, 0.6255, 0.7042], ["O", 0.5088, 0.8983, 0.5667]]}, "run_times": ["r²SCAN and HSE06 on the channel's crystal in our DFT code (8 atoms): 26 s on 16 vCPUs (Intel Xeon).", "melt, quench and vibrations of the glass with PET-MAD, 6 runs (115 atoms): 2,425 to 2,630 s each on 4 vCPUs (AMD EPYC).", "r²SCAN relaxation of the glass in our DFT code, 6 runs (115 atoms): 299 to 652 s each on 16 vCPUs (AMD EPYC, Intel Xeon).", "levels of the glass in our DFT code, once with HSE06 and twice with dielectric-dependent PBE0, 6 runs (115 atoms): 598 to 2,088 s each on 16 vCPUs (AMD EPYC, Intel Xeon).", "melt and quench of the insulator on the channel with PET-MAD, 10 runs (229 atoms): 528 to 1,390 s each on 16 vCPUs (AMD EPYC, Intel Xeon).", "r²SCAN relaxation of the stack in our DFT code, 10 runs (229 atoms): 184 to 527 s each on 16 vCPUs (AMD EPYC, Intel Xeon)."]}